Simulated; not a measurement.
{"molecule": "RhO2", "what": "The cross section and rate for the ionisation of rhodium dioxide by electrons, with its polarisability, in the gas", "formula": "O2Rh", "about": "Each species is calculated as one molecule in vacuum, in its lowest form found. Molecules are chosen to fill series, and some have never been made.", "series": ["The ions of MO2, in the gas", "The ions of RhOₙ, in the gas"], "method": {"structure": "The lowest form found of the neutral, a doublet, from starts that the learned potential OrbMol-v2 proposed. It was relaxed in ωB97X-D3(BJ), in PySCF.", "cross_section": "The binary-encounter-Bethe (BEB) model of Kim and Rudd (Phys. Rev. A 50, 3954), a formula with no fitted constant, on the binding and kinetic energies of Hartree–Fock orbitals from PySCF 2.15.1. Those are in def2-TZVP. The level with the largest share (97%) of the orbital that ωB97X-D3(BJ)'s ion lacks is moved to ωB97M-V's vertical ionisation energy, as is any that lies above that, and the others keep Hartree–Fock's energies, which are often too deep. The rates depend strongly on those levels, so they're rougher than the peak. It's the total over all the ions that a collision gives, but leaves out excitation followed by autoionisation. Orbitals of like energies are listed together. Atoms beyond Ne have that basis uncontracted, and SBKJC core potentials, after Huo and Kim (Chem. Phys. Lett. 319, 576). Ionisation from those cores is left out.", "on_G₀W₀'s_levels": "The same sum, on ωB97X-D3(BJ)'s orbitals in that basis, with their binding energies from PySCF's G₀W₀ (density-fitted, by analytic continuation), and with no level moved. Each estimates a band of the photoelectron spectrum, without spin–orbit coupling, though beyond about 20 eV a real band often breaks up into satellites. Levels that DFT puts deeper than 40 eV only keep DFT's energies, and are marked so. A level's make-up is Löwdin's, in the free atoms' orbitals. Each spin has levels of its own, which only roughly stand for the ion's multiplets.", "dipole_and_polarisability": "ωB97M-V without its VV10 term, in PySCF, with all electrons in x2c-TZVPPall and diffuse functions. The polarisability is the electronic part alone, from the dipole in small static fields."}, "checks_against_measurements": ["On 1 measured peak cross section of a transition metal's compound, BEB on Hartree–Fock's levels is off by 0.30 Å² (2.0%), but that is too few to judge. BEB on G₀W₀'s levels is off by 9.7%.", "The rates, and the cross sections away from the peak, aren't checked.", "On 23 measured first photoelectron bands of transition metals' compounds (mostly closed shells), G₀W₀ is off by a mean of 0.25 eV (2.6%) and at most 0.7 eV, which passes the limit of 5% that was set beforehand. Their deeper levels aren't checked.", "On 16 measured polarisabilities (of hydrides, halides, three metallocenes and OsO4), ωB97M-V is off by a mean of 0.31 Å³ (3.6%), which passes the limit of 6% that was set beforehand, as do its trends. It had no case like this one, so this counts as unchecked."], "doubts": ["Some of these results are doubtful; see the notes after them."], "vertical_ionisation_energy_eV": {"ωB97M-V": 9.97, "PBE0-D3(BJ)": 9.96, "r²SCAN-D4": 9.85, "B2GP-PLYP-D3(BJ)": 11.43, "CCSD(T)": 10.26}, "Hartree–Fock_orbitals_[binding_eV,kinetic_eV,electrons]": [[11.4, 56.2, 1, "moved to the ionisation energy"], [12.0, 58.6, 1], [12.3, 64.7, 1], [13.4, 73.0, 1], [13.6, 64.6, 2], [15.1, 68.0, 1], [15.5, 78.4, 2], [15.9, 73.2, 2], [16.9, 58.5, 2], [17.5, 63.8, 2], [18.0, 67.9, 1], [20.5, 73.0, 1], [33.4, 84.9, 1], [35.2, 82.5, 2], [36.8, 80.4, 1], [68.7, 65.8, 4], [69.9, 64.5, 2], [106.7, 43.6, 2], [561.4, 794.7, 4]], "BEB_cross_section_Å²": {"10 eV": 0.00129, "12 eV": 0.0955, "15 eV": 0.482, "20 eV": 1.69, "30 eV": 3.79, "50 eV": 5.8, "70 eV": 6.52, "100 eV": 6.75, "200 eV": 5.94, "500 eV": 3.8, "1000 eV": 2.39}, "its_peak": {"eV": 98, "Å²": 6.76}, "BEB_rate_coefficient_for_Maxwellian_electrons_m³_per_s": {"kT = 2 eV": {"value": 7.9e-17, "with_the_methods'_highest_and_lowest_ionisation_energies": [5.5e-17, 8.3e-17]}, "kT = 3 eV": {"value": 7.7e-16, "with_the_methods'_highest_and_lowest_ionisation_energies": [6.3e-16, 7.9e-16]}, "kT = 5 eV": {"value": 6e-15, "with_the_methods'_highest_and_lowest_ionisation_energies": [5.4e-15, 6.1e-15]}, "kT = 10 eV": {"value": 3.7e-14, "with_the_methods'_highest_and_lowest_ionisation_energies": [3.5e-14, 3.7e-14]}}, "on_G₀W₀'s_levels": {"G₀W₀_levels_[binding_eV,kinetic_eV,electrons,make-up]": [[9.9, 49.9, 1, "33% O 2p, 31% Rh 4d"], [11.5, 70.8, 2, "54% O 2p, 44% Rh 4d"], [11.8, 68.1, 2, "64% O 2p, 34% Rh 4d"], [12.2, 71.5, 1, "97% O 2p"], [12.7, 71.6, 1, "97% O 2p"], [13.0, 68.8, 2, "55% Rh 4d, 44% O 2p"], [13.3, 70.2, 2, "66% Rh 4d, 33% O 2p"], [15.5, 62.4, 2, "52% Rh 4d, 48% O 2p"], [15.6, 64.9, 1, "49% O 2p, 47% Rh 4d"], [15.8, 65.3, 1, "49% Rh 4d, 48% O 2p"], [16.1, 71.7, 1, "57% O 2p, 29% Rh 4d"], [16.8, 73.2, 1, "49% O 2p, 36% Rh 4d"], [28.6, 87.6, 2, "94% O 2s"], [30.2, 80.6, 2, "76% O 2s"], [59.9, 66.0, 4, "100% Rh 4p", "DFT's"], [62.0, 64.7, 2, "96% Rh 4p", "DFT's"], [94.0, 44.1, 2, "98% Rh 4s", "DFT's"], [524.9, 793.9, 4, "100% O 1s", "DFT's"]], "BEB_cross_section_Å²": {"10 eV": 0.00328, "12 eV": 0.145, "15 eV": 0.914, "20 eV": 2.59, "30 eV": 4.99, "50 eV": 7.22, "70 eV": 7.95, "100 eV": 8.12, "200 eV": 7.01, "500 eV": 4.42, "1000 eV": 2.76}, "its_peak": {"eV": 92, "Å²": 8.14}, "BEB_rate_coefficient_for_Maxwellian_electrons_m³_per_s": {"kT = 2 eV": 1.3e-16, "kT = 3 eV": 1.2e-15, "kT = 5 eV": 9e-15, "kT = 10 eV": 5e-14}, "agreement": "Its first level, at 9.93 eV, is within 1% of ωB97M-V's vertical ionisation energy without its spin–orbit shift. Its peak is 20% above that on Hartree–Fock's levels, and its rate at kT = 3 eV is 61% above theirs."}, "in_ωB97M-V": {"dipole_moment_D": 1.11, "mean_polarisability_Å³": 6.02}, "atoms_in_ωB97X-D3(BJ)_Å": "Rh 0.000 0.000 0.000; O 1.616 0.165 0.326; O -1.398 0.437 -0.778", "notes_on_the_results": {"doubts": ["The double hybrid lies 1.46 eV outside the other functionals' range for the vertical ionisation energy. Either side may be wrong, as where one determinant describes a species badly.", "In ωB97M-V, RhO2⁺ at the neutral's structure is a mixture of spins (⟨S²⟩ is 0.53, against 0.00 for a pure singlet), and no energy is corrected for that."]}, "run_times": ["ωB97X-D3(BJ) relaxations of a neutral species, with its vibrations, and its single points in four functionals and with spin–orbit coupling, and its ions at that structure, its Hartree–Fock orbitals and its dipole in small fields, in PySCF (3 atoms): 611 s on 4 vCPUs (AMD EPYC).", "ωB97X-D3(BJ) single points of a neutral and its cation, with the neutral's Hartree–Fock orbitals and G0W0 levels, in PySCF (3 atoms): 69 s on 4 vCPUs (AMD EPYC)."]}